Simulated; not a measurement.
{"formula": "Cd2P6O17", "space_group": "P2_1/c", "property": "point defect", "of": {"defect": "O vacancy", "site": ["O", "2a", 0, 0, 0]}, "method": {"name": "HSE06 supercell at one k-point, with the atoms held where r²SCAN left them after a search in PBEsol, and corrected for its size", "program": "VASP 6.6.1, with our DFT code for the band gap and the permittivities, and pydefect 0.10.1 for the correction", "known_error": "Seven anion vacancies' levels were 0.5 eV from measured ones on average."}, "notes": ["Only the nearest neighbours are listed, so longer bonds may be left out.", "The remaining notes are on the crystal's structure and ground state.", "The gap in r²SCAN is typically 20 to 30% too narrow, by our tests."], "caution": "Some of these results are doubtful; see the notes after them.", "structure": {"cell": {"a": 5.518, "b": 18.145, "c": 7.64, "beta": 111.66}, "sites": [["Cd", "4e", 0.4042, 0.0722, 0.6421], ["P", "4e", 0.0064, 0.0299, 0.1948], ["P", "4e", 0.2123, 0.6773, 0.0269], ["P", "4e", 0.2354, 0.6689, 0.4216], ["O", "2a", 0, 0, 0], ["O", "4e", 0.0115, 0.1178, 0.1578], ["O", "4e", 0.0136, 0.1275, 0.5345], ["O", "4e", 0.1019, 0.7402, 0.4605], ["O", "4e", 0.2392, 0.5117, 0.279], ["O", "4e", 0.2654, 0.0113, 0.3423], ["O", "4e", 0.3228, 0.6875, 0.2538], ["O", "4e", 0.442, 0.6651, 0.9751], ["O", "4e", 0.4503, 0.6396, 0.5841]], "relaxed_in": "r²SCAN", "starting_structure": "a measured one from the Crystallography Open Database"}, "values": {"host_band_gap_eV": 6.45, "stable_charges": [2, 0], "further_charges_may_be_stable": true, "transition_levels": [{"charges": "+2/0", "above_valence_band_eV": 2.82, "below_conduction_band_eV": 3.63}]}, "ground_state": {"method": "r²SCAN", "program": "our DFT code", "energy_above_hull_meV_per_atom": 2, "magnetic_order": "none"}, "notes_on_the_results": {"notes": ["By its imaginary polar vibration the perfect crystal would distort at 0 K, and these numbers are for the undistorted form.", "Charges from +2 to 0 were calculated, in a supercell of 150 atoms whose images lie 10.9 Å apart. There, at one mean-value k-point, away from Γ, VASP relaxed ten defect structures with PBEsol, and then, with r²SCAN, the best at each charge that the defect held. A relaxation stops, often at its first step in the second functional, once it is predicted to gain under 4 meV more in the first or 8 meV in the second, and that gain is counted. One that runs out of steps may have up to 50 meV left. The size correction (after Kumagai and Oba) uses a static permittivity taken as 4.6 to 8.6 by axis. In our DFT code's perturbation theory with r²SCAN a polar vibration is imaginary, at 31i cm⁻¹, so the crystal has no static permittivity of its own, and that vibration is taken as real and very soft. Of three sites it is on the one that is lowest at a charge of +2, by 1.43 and 3.27 eV in PBEsol. Its other charges were started only there, and on another site its levels may differ. Of the nine sites that O has, only three were calculated.", "VASP then ran HSE06 on three of the defect's structures and on the perfect cell, with the atoms held. Those are the states that were stable in r²SCAN or might become so, and the hybrid hasn't tested any other charge. The valence-band top is the perfect cell's highest level, moved by r²SCAN's step from its k-point to the true top, and the gap of 6.4 eV is HSE06's by our DFT code.", "As the Fermi level rises through the gap, the defect's charge goes from +2 to 0. (+2/0) lies 2.82 eV above the valence-band top and 3.63 eV below the conduction-band bottom. It takes more than one electron at once (negative U), and there the charge +1 lies 2.12 eV higher. No negative state was found to be stable in the gap.", "Counting from the valence-band top, the study from r²SCAN's energies, in the same gap, has (+2/0) at 2.75 eV.", "At a charge of +2, one P atom nearby moves 1.0 Å away from the site, and then has 4 O at 1.47 to 1.68 Å, while one other P atom moves 1.0 Å away from the site. At a charge of 0, its 2 nearest P (at first 1.57 Å away) move about 0.45 Å inwards.", "No run was made at a negative charge, since the search stops where PBEsol shows no level of the defect's own for more electrons, so such a state isn't ruled out.", "HSE06 often makes so wide a gap too narrow, by a few tenths of an eV or, in the widest, by over 2 eV, so levels may lie further from one edge or both than is given, and one just inside the true gap may be missed."]}, "run_times": {"this_property": ["Our DFT code, r²SCAN single point (50 atoms, 16 k-points): 8 s on 16 vCPUs (AMD EPYC).", "Our DFT code, HSE06 single point with band energies (50 atoms, 10 k-points, bands at 3 k-points): 4.5 min on 32 vCPUs (Intel Xeon).", "Our DFT code, r²SCAN single point with band energies (50 atoms, 24 k-points, bands at 4 k-points): 15 s on 16 vCPUs (AMD EPYC).", "Our DFT code, r²SCAN DFPT Γ-point phonons, permittivity and Born charges with their ground state (50 atoms, 16 k-points, further k-points of its own for the field's response): 6.1 min on 16 vCPUs (Intel Xeon).", "pydefect, finite-size charge corrections, 10 runs: 2 to 5 s each on 4 vCPUs, summing to 33 s.", "Its runs, timed or not, include those on the perfect crystal, and the semilocal search for the defect's structures."]}}